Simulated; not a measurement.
{"formula": "ZrS3", "space_group": "Cmcm", "property": "point defect", "of": {"defect": "S vacancy", "site": ["S", "8g", 0.2015, 0.9118, 0.25]}, "method": {"name": "r²SCAN+rVV10 supercell at one k-point, searched from several starting structures in PBEsol, corrected for its size, and set against HSE06's band edges", "program": "VASP 6.6.1, with our DFT code for the band edges and the permittivity, and pydefect 0.10.1 for the correction", "known_error": "Seven anion vacancies' levels were 0.6 eV from measured ones on average; formation energies were 0.5 eV off for Schottky and Frenkel pairs, nearly all in halides, and a like calculation of neutral oxygen vacancies was 0.8 eV off."}, "notes": ["Only the nearest neighbours are listed, so longer bonds may be left out.", "The remaining notes are on the crystal's structure and ground state.", "The gap in r²SCAN+rVV10 is typically 20 to 30% too narrow, by our tests."], "caution": "The crystal's structure or ground state is in some doubt; see the notes after the results.", "structure": {"cell": {"a": 5.144, "b": 18.237, "c": 3.637}, "sites": [["Zr", "4c", 0, 0.1742, 0.25], ["S", "4c", 0, 0.7233, 0.25], ["S", "8g", 0.2015, 0.9118, 0.25]], "relaxed_in": "r²SCAN+rVV10", "starting_structure": "a calculated one from the Alexandria database"}, "values": {"host_band_gap_eV": 1.82, "stable_charges": [0], "transition_levels": [], "formation_energy_with_fermi_level_at_valence_band_top_eV": {"0": 0.28}, "formation_energy_with_fermi_level_in_mid_gap_eV": 0.28, "growth_for_these_energies": {"favours_the_defect": "most", "chemical_potentials_from_elements_at_0_K_eV": {"S": -0.34}, "in_equilibrium_with": ["solid ZrS₂ from the Materials Project"]}, "opposite_growth": {"chemical_potentials_from_elements_at_0_K_eV": {"S": 0.0}, "in_equilibrium_with": ["elemental S"], "adds_to_formation_energy_eV": 0.34}}, "ground_state": {"method": "r²SCAN+rVV10", "program": "our DFT code", "energy_above_hull_meV_per_atom": 7, "magnetic_order": "none"}, "notes_on_the_results": {"notes": ["Charges from +2 to −2 were calculated, in a supercell of 48 atoms whose images lie 10.1 Å apart. There, at one mean-value k-point, away from Γ, VASP relaxed eight defect structures with PBEsol, and then, with r²SCAN+rVV10, the best at each charge that the defect held. A relaxation stops, often at its first step in the second functional, once it is predicted to gain under 4 meV more in the first or 8 meV in the second, and that gain is counted. One that runs out of steps may have up to 50 meV left. The size correction (after Kumagai and Oba) uses a static permittivity of 5.6 to 15.1 by axis. Of two sites it is on the one that is lowest at a charge of 0, by 2.77 eV in PBEsol. Its other charges were started only there, and on another site its levels may differ.", "Aligned by the mean electrostatic potential, HSE06's valence-band top lies 0.37 eV below r²SCAN+rVV10's, and its conduction-band bottom 0.19 eV above r²SCAN+rVV10's, whose gap is 1.27 eV with the supercell's settings. Unless it is said below, a deep level stays put while those edges move, so its depth changes by that edge's shift.", "The defect is neutral at every Fermi level, with no level in the gap.", "At a charge of 0, one S atom nearby moves 1.1 Å, to lie between two empty sites, and then has 2 Zr at 2.45 Å.", "The remaining notes are on the crystal's structure and ground state.", "The crystal lies 7 meV per atom above another structure of this formula, one from the Materials Project in space group P2_1/m."]}, "run_times": {"this_property": ["Our DFT code, r²SCAN single point, 2 runs (8 atoms): 4 s (60 k-points) and 17 s (200 k-points) on 4 vCPUs.", "Our DFT code, r²SCAN single point with band energies, 2 runs (8 atoms, 60 k-points): 6 s (bands at 4 k-points) and 22 s (bands at 83 k-points) on 4 vCPUs.", "Our DFT code, HSE06 single point with band energies (8 atoms, 96 k-points, bands at 1 k-point): 38 s on 16 vCPUs (AMD EPYC).", "Our DFT code, r²SCAN single point with band energies (8 atoms, 140 k-points, bands at 4 k-points): 6 s on 4 vCPUs (AMD EPYC).", "Our DFT code, r²SCAN DFPT Γ-point phonons, permittivity and Born charges with their ground state (8 atoms, 120 k-points, further k-points of its own for the field's response): 26 s on 16 vCPUs (AMD EPYC).", "pydefect, finite-size charge corrections, 6 runs: 2 s each on 4 vCPUs (AMD EPYC), summing to 12 s.", "Its runs, timed or not, include those on the perfect crystal, and any on an element, but not those behind its hull of competing phases."]}}